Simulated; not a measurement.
{"formula": "TmCu3Fe4O12", "space_group": "Im-3", "property": "relaxed structure and formation energy", "method": {"name": "r²SCAN+U (U = 2.5 eV on Fe)", "program": "our DFT code", "known_error": "On oxides and halides with a U in our tests, it missed measured formation enthalpies by 0.03 eV per atom and volumes by 1% on average. Its competing phases and elements may have used any of our builds. Put on one zero, their energies agreed within 0.13 meV per atom in nine of ten, but about one magnetic run in fifty ended in another state."}, "notes": ["A learned potential took the relaxation's first steps, and DFT finished it. No distortion of lower symmetry was looked for, except any that an order of spins or orbitals brings, so the crystal may be unstable against one.", "The hull is built from a list of measured and predicted phases of these elements, in the same method. Most of those were relaxed by a learned potential and then loosely by DFT, which in a few left the potential's cell as it was.", "The energies of the metals with a U, and of O₂, F₂ and Cl₂, each have a shift that is fitted to measured formation enthalpies.", "The measured crystal that matches it was made under high pressure, and may be only metastable at normal pressure.", "Our list of phases has no other structure of this formula, so none was compared.", "Tm is calculated as trivalent, with its 4f electrons held in the core, so their moment and levels are left out. Its PAW file is pslibrary's, regenerated with an added f projector that was set by agreement with VASP.", "Its gap is called direct or indirect in the zone of the magnetic cell, which is twice as large as the crystal's primitive cell and folds its bands.", "In our tests on oxides, the gap in r²SCAN with a U missed measured ones by 0.5 eV on average, and was about as often too wide as too narrow.", "r²SCAN+U can choose the wrong magnetic order, or give one to a crystal that really has none."], "structure": {"cell": {"a": 7.348}, "sites": [["Tm", "2a", 0, 0, 0], ["Cu", "6b", 0, 0.5, 0.5], ["Fe", "8c", 0.25, 0.25, 0.25], ["O", "24g", 0, 0.1641, 0.3071]], "relaxed_in": "r²SCAN+U (U = 2.5 eV on Fe)", "before_relaxation": {"source": "a measured one from the Crystallography Open Database", "space_group": "Im-3", "cell": {"a": 7.309}, "sites": [["Tm", "2a", 0, 0, 0], ["Cu", "6b", 0, 0.5, 0.5], ["Fe", "8c", 0.25, 0.25, 0.25], ["O", "24g", 0, 0.1738, 0.2999]]}}, "values": {"formation_energy_eV_per_atom": -1.613, "energy_above_hull_meV_per_atom": 39, "band_gap_eV": 0.94, "gap_is_direct": true, "least_direct_gap_eV": 0.94, "density_g_per_cm3": 6.49, "volume_Å3_per_atom": 9.92, "magnetic_order_without_4f_moments": "antiferromagnetic", "kind_of_order_is_decided_in_this_method": true, "net_moment_without_4f_moments_μB_per_formula_unit": 0.0, "dimensions_of_bonding": 3, "is_polar": false, "nearest_neighbours_Å": {"Cu–O": 1.86, "Fe–O": 1.99, "Tm–O": 2.56}, "neighbours": {"Tm": "12 O at 2.56 Å [TmO₁₂ icosahedron]", "Cu": "4 O at 1.86 Å [CuO₄ square, angles 81 to 99°]", "Fe": "6 O at 1.99 Å [FeO₆ octahedron]", "O": "1 Cu at 1.86 Å, 2 Fe at 1.99 Å and 1 Tm at 2.56 Å"}, "shortest_distances_of_other_pairs_Å": {"Tm–Fe": 3.18, "Cu–Fe": 3.18, "Tm–Cu": 3.67, "Cu–Cu": 3.67, "Fe–Fe": 3.67}, "lowest_mixture_of_other_formulas": [{"formula": "Fe2O3", "space_group": "R-3c", "share_of_atoms": 0.5, "formation_energy_eV_per_atom": -1.703, "structure_is_from": "the Materials Project"}, {"formula": "TmCu2O4", "space_group": "C2/c", "share_of_atoms": 0.35, "formation_energy_eV_per_atom": -2.037, "structure_is_from": "the Materials Project"}, {"formula": "Cu3O4", "space_group": "P2_1/c", "share_of_atoms": 0.117, "formation_energy_eV_per_atom": -0.753, "structure_is_by_analogy": true}, {"formula": "O2", "share_of_atoms": 0.033}], "energy_above_that_mixture_meV_per_atom": 39}, "measured": ["Measured at 300 K: a = 7.309 Å (Yamada et al., Inorganic Chemistry, 2013; COD 4336932). That crystal was made under high pressure. The relaxed volume is 1.6% larger. In the measured cell, the relaxed fractional coordinates put every atom within 0.09 Å of its measured place. One Cu atom's 4 nearest O in the measured crystal lie at a mean of 1.94 Å, and in the relaxed one the same atoms lie at a mean of 1.86 Å. Either the calculation or the measurement may be at fault, since published coordinates are often much less sure than the cell.", "Measured: volume 9.76 Å³/atom (300 K, diffraction).", "Measured: volume 9.69 Å³/atom (100 K, diffraction)."], "notes_on_the_results": {"notes": ["Through its 12 O, Tm shares faces with 8 Fe, and edges with 6 Cu. Through its 4 O, Cu shares edges with 2 Tm, and corners with 8 Fe. Through its 6 O, Fe shares faces with 2 Tm, and corners with 6 Cu and 6 Fe (Fe–O–Fe 135°).", "The formation energy is relative to hcp Tm (taken without spin, though weak 5d moments would lower that metal by about 25 meV per atom in r²SCAN with 4f frozen), fcc Cu, Fe's fitted energy and O₂'s fitted energy.", "The relaxed crystal is itself among the listed phases, one from the Materials Project, and the Materials Project or the COD lists a sample in its space group.", "Holding 4f in the core leaves false steps in formation energy from one lanthanide to the next. In our tests against measurement, and relative to La₂O₃, the sesquioxides in plain r²SCAN are bound too weakly by 0.4 eV for each Pr, 0.25 for Nd and 0.1 for Sm, and too strongly by up to 0.1 for Tb to Er and 0.2 for Tm. Gd's and Lu's, with 4f in the valence, are 0.15 and 0.2 too weak on that scale. The steps are smaller in alloys. The energy above the hull mostly cancels these steps. r²SCAN binds monovalent Cu in oxides too weakly against divalent Cu and the metal, by about 0.1 eV for each Cu atom in our test against measurement. So it makes Cu₂O unstable against CuO and Cu, though the real one is stable. A frozen 4f shell overstates the lanthanides' contraction. In our r²SCAN tests against measured cells, insulators' volumes were typically 2% too large with Pr or Nd and 1 to 2% too small with Dy to Tm, against 0.5% too large with Y, La or Lu. Tm's empty 4f level may really lie below the conduction band, and narrow the gap.", "Occupations of the d shells' natural orbitals, out of 1 for each spin, with U = 2.5 eV on Fe: Fe, majority 1.00, 0.99 × 2, 0.98 × 2 and minority 0.28 × 2, 0.11, 0.09 × 2."]}, "run_times": {"relaxation_and_ground_state": ["Our DFT code, r²SCAN+U single point, 6 runs (20 atoms): from 13 s (6×6×6 k-mesh, light settings) to 24 s (4×4×4 k-mesh, spin-polarised) on 4 vCPUs (AMD EPYC), summing to 1.7 min.", "Our DFT code, r²SCAN+U single point, 8 runs (spin-polarised): from 14 s (20 atoms, 6×6×6 k-mesh, light settings) to 67 s (40 atoms, 108 k-points, light settings) on 16 vCPUs (AMD EPYC), summing to 4.8 min.", "Our DFT code, r²SCAN+U search for the lowest filling of the orbitals (20 atoms, 3×3×3 k-mesh, spin-polarised, light settings): 33 s on 4 vCPUs (AMD EPYC).", "Our DFT code, r²SCAN+U relaxation, 2 runs (spin-polarised): 14 s (20 atoms, 6×6×6 k-mesh, 4 steps) and 18 s (40 atoms, 54 k-points, 5 steps) on 16 vCPUs (AMD EPYC).", "Our DFT code, r²SCAN+U single point with band energies, 2 runs (40 atoms, 5×5×5 k-mesh, spin-polarised): 22 s (bands at 9 k-points) and 50 s (bands at 37 k-points) on 16 vCPUs (AMD EPYC).", "Together these used 1.9 vCPU-hours."]}}